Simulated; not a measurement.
{"formula": "BeZnSi2P4", "space_group": "I-4", "property": "Seebeck coefficient against doping and temperature", "of": {"carriers": "electrons"}, "method": {"name": "Boltzmann equation at a constant relaxation time, on HSE06's bands with spin–orbit coupling, as our own script fitted them to its levels and r²SCAN's", "program": "The DFT code and BoltzTraP2 26.3.1"}, "notes": ["BoltzTraP2 interpolated the bands from 476 k-points that symmetry leaves distinct, and misses further points near the edges by about 1 meV.", "Each mass is that of one parabolic band with as many electrons and the same conductivity or Seebeck coefficient.", "The values without an axis are for grains of all orientations side by side.", "While one sign of carrier conducts, the coefficient depends on how the relaxation time changes with energy, and not on its length. The second set of values has scattering in proportion to the density of states, which in doped crystals missed measurements by more, nearly always falling short, and sometimes had the wrong sign.", "The highest power factor is sought among the dopings of 10¹⁷ to 10²¹ per cm³ that give the coefficient the carriers' own sign, and leave the Fermi level within 0.5 eV of the gap.", "Doping only moves the Fermi level in the static crystal's bands, which is crude at 10²¹ per cm³. Phonon drag and polarons are left out, and whether the crystal can be so doped or so heated isn't calculated.", "The remaining notes are on the crystal's structure and ground state.", "The gap in r²SCAN is typically 20 to 30% too narrow, by our tests."], "caution": "Some of these results are doubtful; see the notes after them.", "values": {"net_doping_per_cm3": [1e+18, 1e+19, 1e+20, 1e+21], "seebeck_coefficient_microvolt_per_K": {"300 K": [-495, -301, -128, -35], "600 K": [-591, -394, -205, -69], "900 K": [-648, -450, -257, -100]}, "seebeck_coefficient_with_scattering_by_density_of_states_microvolt_per_K": {"300 K": [-401, -218, -87, -14], "600 K": [-523, -328, -152, -33], "900 K": [-584, -387, -199, -54]}, "seebeck_coefficient_by_axis_microvolt_per_K": {"a": {"300 K": [-482, -290, -123, -38], "600 K": [-585, -388, -203, -73], "900 K": [-647, -449, -258, -106]}, "c": {"300 K": [-529, -330, -139, -30], "600 K": [-603, -405, -211, -60], "900 K": [-650, -452, -256, -89]}}, "conductivity_over_relaxation_time_1e18_per_ohm_m_s": {"300 K": [0.078, 0.78, 7.5, 61], "600 K": [0.072, 0.72, 7.0, 59], "900 K": [0.068, 0.68, 6.6, 58]}, "conductivity_over_relaxation_time_by_axis_1e18_per_ohm_m_s": {"a": {"300 K": [0.086, 0.84, 7.5, 60], "600 K": [0.074, 0.73, 7.0, 60], "900 K": [0.068, 0.68, 6.6, 59]}, "c": {"300 K": [0.063, 0.65, 7.3, 62], "600 K": [0.07, 0.7, 7.1, 59], "900 K": [0.067, 0.67, 6.7, 56]}}, "undoped_seebeck_coefficient_microvolt_per_K": {"900 K": -149}, "undoped_seebeck_coefficient_with_scattering_by_density_of_states_microvolt_per_K": {"900 K": -492}, "undoped_seebeck_coefficient_by_axis_microvolt_per_K": {"a": {"900 K": -148}, "c": {"900 K": -152}}, "undoped_conductivity_over_relaxation_time_1e18_per_ohm_m_s": {"900 K": 7e-05}, "undoped_conductivity_over_relaxation_time_by_axis_1e18_per_ohm_m_s": {"a": {"900 K": 7e-05}, "c": {"900 K": 7e-05}}, "undoped_carriers_of_each_sign_per_cm3": {"900 K": 600000000000000.0}, "fermi_level_above_the_conduction_band_bottom_eV": {"300 K": [-0.07, -0.01, 0.08, 0.32], "600 K": [-0.21, -0.09, 0.04, 0.31], "900 K": [-0.38, -0.2, -0.01, 0.29]}, "conductivity_mass_in_electron_masses": {"300 K": [0.36, 0.36, 0.38, 0.46], "600 K": [0.39, 0.39, 0.4, 0.47], "900 K": [0.42, 0.42, 0.43, 0.49]}, "seebeck_mass_in_electron_masses": {"300 K": [1.0, 1.0, 1.1, 1.2], "600 K": [1.1, 1.1, 1.1, 1.2], "900 K": [1.1, 1.1, 1.1, 1.2]}, "highest_power_factor_over_relaxation_time_1e10_W_per_m_K2_s": {"300 K": 12, "600 K": 33, "900 K": 60}, "doping_at_that_power_factor_per_cm3": {"300 K": 9e+19, "600 K": 3e+20, "900 K": 5e+20}, "seebeck_coefficient_at_that_power_factor_microvolt_per_K": {"300 K": -138, "600 K": -135, "900 K": -134}, "gap_of_these_bands_eV": 1.95}, "structure": {"cell": {"a": 5.242, "c": 10.356}, "sites": [["Be", "2a", 0, 0, 0], ["Zn", "2c", 0, 0.5, 0.25], ["Si", "2b", 0, 0, 0.5], ["Si", "2d", 0, 0.5, 0.75], ["P", "8g", 0.2372, 0.2519, 0.8803]], "relaxed_in": "r²SCAN", "starting_structure": "a calculated one from the Open Quantum Materials Database"}, "ground_state": {"method": "r²SCAN", "program": "dft", "energy_above_hull_meV_per_atom": 10, "magnetic_order": "none"}, "notes_on_the_results": {"notes": ["The bands are r²SCAN's, corrected by a fit to HSE06's own levels at 56 k-points. Near the edges the fit misses a point that is left out of it by about 1 meV, on average.", "The bands have a gap of 1.95 eV, against a gap of 1.55 eV in r²SCAN with spin–orbit coupling.", "Within 0.3 eV of their bottom, the conduction bands have minima at Γ (one valley), at a point near k = (0.12, 0, 1) (4 valleys, 0.03 eV higher) and at the zone-boundary point k = (0, 0, 1) (one valley, 0.23 eV higher). Here k is in the reciprocal axes of the conventional cell. Valleys with a barrier of under 15 meV between them count as one.", "The undoped values hang on the gap, and the coefficient above all on the assumption that electrons and holes have the same relaxation time. At 900 K they hold only for a perfect crystal, since a real one's defects can outnumber so few carriers. At 900 K the coefficient can be tens of μV/K off, since the sums count no state over 18 kT from the Fermi level. At 300 and 600 K the gap is too wide for the sums to give them."], "on_the_method": {"known_error": "In our only tests with gaps over 1 eV in r²SCAN, on three oxides and TiCoSb, whose gaps reach 2.2 eV, it fell short of all 14 measured coefficients, typically by a third."}}, "run_times": {"this_property": ["r²SCAN+SOC single point with band energies, 4 runs (8 atoms, 75 k-points): from 10 s (bands at 39 k-points) to 34 s (bands at 256 k-points) on 16 vCPUs (AMD EPYC), summing to 80 s.", "r²SCAN+SOC single point with band energies, 2 runs (8 atoms, 75 k-points): 13 s (bands at 8 k-points) and 13 s (bands at 9 k-points) on 4 vCPUs (AMD EPYC).", "Gaussian-process model of a hybrid's correction to the bands, 3 runs: 2 to 5 s each on 4 vCPUs (AMD EPYC), summing to 12 s.", "HSE06+SOC single point with band energies, 2 runs (8 atoms, 32 k-points, light settings): 64 s (bands at 20 k-points) and 2.2 min (bands at 28 k-points) on 16 vCPUs (AMD EPYC).", "BoltzTraP2, band interpolation and Boltzmann transport (8 atoms, 16 bands, 476 irreducible k-points): 30 s on 4 vCPUs (AMD EPYC).", "BoltzTraP2, band interpolation and search for valleys (8 atoms, 16 bands, 476 irreducible k-points): 32 s on 4 vCPUs (AMD EPYC).", "Together these used 81 vCPU-minutes."]}}